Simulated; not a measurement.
{"formula": "Al2(HPO3)3", "space_group": "P6_3/m", "property": "phonon spectrum", "method": {"name": "harmonic phonons by finite displacements in r²SCAN", "program": "The DFT code for the forces and phonopy 4.13 for the interpolation, with our own scripts for the force constants and sums", "known_error": "In our tests of r²SCAN on insulators without moments, the highest optical frequency at Γ, without any longitudinal shift, was typically 1.3% from the measured one (91 crystals) and the entropy at 298 K 1.2% (62), with nine in ten within about 6 and 4%, but one soft polar mode was 30% too low."}, "notes": ["The force constants are from frozen waves at 4 distinct wavevectors, on a superlattice that is at least 14 Å across.", "The LO–TO splitting is from Born charges and ε∞ found by perturbation theory with r²SCAN.", "The sums over the modes are given whether or not the crystal survives to each temperature, and leave out anharmonicity and thermal expansion.", "An instability between the calculated wavevectors could be missed, as could a weak one to a uniform strain.", "The Debye temperature is that of a Debye spectrum with the same mean frequency, and can lie far from the usual one, which rests on the sound waves.", "The dispersion's lines are in the reciprocal axes of the conventional cell, and run from Γ up to the wave that doubles the primitive cell. A point with * is interpolated, which is least sure for the lowest branches, and can make a real mode imaginary. At ζ = 0 the longitudinal modes have their shift for that direction. Only the lowest and the highest modes are listed, and … stands for the rest.", "The remaining notes are on the crystal's structure and ground state.", "The gap in r²SCAN is typically 20 to 30% too narrow, by our tests."], "structure": {"cell": {"a": 7.878, "c": 7.105}, "sites": [["Al", "4f", "1/3", "2/3", 0.0555], ["H", "6h", 0.0152, 0.1764, 0.25], ["P", "6h", 0.3612, 0.0495, 0.25], ["O", "6h", 0.1367, 0.5175, 0.25], ["O", "12i", 0.1654, 0.7217, 0.571]], "relaxed_in": "r²SCAN", "starting_structure": "a measured one from the Crystallography Open Database"}, "values": {"has_imaginary_modes": false, "highest_frequency_cm-1": 2545, "optical_frequencies_at_gamma_cm-1": [105, 121, 121, 122, 122, 152, 170, 170, 176, 176, 178, 193, 193, 222, 225, 225, 246, 256, 259, 259, 271, 276, 276, 304, 305, 305, 315, 315, 318, 319, 319, 319, 335, 428, 428, 448, 448, 448, 452, 452, 455, 465, 472, 472, 486, 510, 510, 511, 511, 524, 550, 550, 552, 553, 566, 566, 567, 567, 581, 592, 596, 596, 611, 981, 981, 997, 997, 1026, 1029, 1029, 1030, 1032, 1032, 1035, 1035, 1038, 1038, 1040, 1053, 1077, 1093, 1120, 1120, 1123, 1123, 1133, 1166, 1166, 1170, 1170, 1208, 1238, 1252, 2534, 2534, 2535, 2535, 2542, 2544], "frequencies_at_zone_boundary_cm-1": {"M": [40, 70, 75, 94, 104, 109, 112, 132, 136, 155, 163, 176, 177, 184, 191, 193, 209, 212, 220, 228, 241, 265, 265, 283, 285, 289, 299, 301, 309, 314, 316, 322, 326, 330, 335, 336, 431, 441, 445, 446, 451, 452, 456, 463, 467, 473, 475, 477, 505, 510, 510, 528, 537, 542, 546, 546, 551, 567, 575, 578, 581, 585, 592, 598, 612, 627, 985, 987, 998, 1015, 1024, 1026, 1029, 1031, 1032, 1034, 1034, 1036, 1038, 1040, 1046, 1047, 1072, 1082, 1121, 1127, 1128, 1133, 1163, 1164, 1173, 1174, 1204, 1222, 1225, 1236, 2535, 2535, 2536, 2538, 2542, 2545], "A": [88, 88, 88, 88, 141, 141, 141, 141, 158, 158, 170, 170, 170, 170, 189, 189, 200, 200, 238, 238, 238, 238, 244, 244, 292, 292, 305, 305, 305, 305, 328, 328, 328, 328, 373, 373, 422, 422, 436, 436, 436, 436, 474, 474, 474, 474, 501, 501, 501, 501, 509, 509, 539, 539, 541, 541, 541, 541, 589, 589, 589, 589, 590, 590, 612, 612, 986, 986, 986, 986, 1026, 1026, 1026, 1026, 1029, 1029, 1040, 1040, 1040, 1040, 1051, 1051, 1089, 1089, 1119, 1119, 1119, 1119, 1162, 1162, 1174, 1174, 1174, 1174, 1301, 1301, 2535, 2535, 2535, 2535, 2543, 2543], "L": [96, 96, 101, 101, 134, 134, 141, 141, 145, 145, 152, 152, 167, 167, 191, 191, 198, 198, 223, 223, 239, 239, 266, 266, 292, 292, 306, 306, 319, 319, 330, 330, 330, 330, 363, 363, 427, 427, 441, 441, 443, 443, 463, 463, 475, 475, 483, 483, 491, 491, 505, 505, 520, 520, 550, 550, 566, 566, 569, 569, 583, 583, 600, 600, 625, 625, 989, 989, 1000, 1000, 1025, 1025, 1028, 1028, 1032, 1032, 1039, 1039, 1042, 1042, 1046, 1046, 1078, 1078, 1123, 1123, 1132, 1132, 1149, 1149, 1175, 1175, 1178, 1178, 1281, 1281, 2535, 2535, 2536, 2536, 2543, 2543]}, "dispersion_cm-1": {"(ζ, 0, 0)": {"ζ = 0": [0, 0, 0, 105, 121, 121, 122, 122, 152, 170, 170, 176, 176, 178, 193, 193, 222, 225, 225, 246, 256, 259, 259, 271, "…", 2534, 2535, 2535, 2538, 2542, 2544], "ζ = 1/4*": [28, 44, 46, 100, 111, 114, 130, 131, 137, 163, 169, 176, 176, 181, 191, "…", 2535, 2536, 2538, 2542, 2544], "ζ = 1/2": [40, 70, 75, 94, 104, 109, 112, 132, 136, 155, 163, 175, 177, 184, 191, "…", 2535, 2535, 2536, 2538, 2542, 2545]}, "(ζ, ζ, 0)": {"ζ = 0": [0, 0, 0, 105, 121, 121, 122, 122, 152, 170, 170, 176, 176, 178, 193, 193, 222, 225, 225, 246, 256, 259, 259, 271, "…", 2534, 2535, 2535, 2538, 2542, 2544], "ζ = 1/3*": [38, 83, 83, 93, 93, 98, 122, 122, 139, 161, 161, 169, 180, 187, 187, 188, 214, 216, 216, 232, 232, 256, "…", 1229, 1229, 2535, 2535, 2537, 2537, 2542, 2545], "ζ = 1/2": [40, 70, 75, 94, 104, 109, 112, 132, 136, 155, 163, 175, 177, 184, 191, "…", 2535, 2535, 2536, 2538, 2542, 2545]}, "(0, 0, ζ)": {"ζ = 0": [0, 0, 0, 105, 121, 121, 122, 122, 152, 170, 170, 176, 176, 178, 193, 193, 222, 225, 225, 246, 256, 259, 259, 271, "…", 1315, 2534, 2534, 2535, 2535, 2542, 2544], "ζ = 1/4*": [44, 44, 104, 114, 114, 128, 130, 130, 156, 156, 163, 172, 172, 174, 183, 183, 219, 232, 232, 241, 241, 247, 247, "…", 1312, 2535, 2535, 2535, 2535, 2542, 2544], "ζ = 1/2": [88, 88, 88, 88, 141, 141, 141, 141, 158, 158, 170, 170, 170, 170, 189, 189, 200, 200, 238, 238, 238, 238, 244, 244, 292, 292, 305, 305, 305, 305, 328, 328, 328, 328, 373, 373, 422, 422, 436, 436, 436, 436, 474, 474, 474, 474, "…", 1162, 1162, 1174, 1174, 1174, 1174, 1301, 1301, 2535, 2535, 2535, 2535, 2543, 2543]}}, "density_of_states": {"bin_width_cm-1": 200, "percent_of_modes": [16, 20, 27, 3, 3, 24, 2, 0, 0, 0, 0, 0, 6]}, "mean_frequency_cm-1": 699, "mean_frequency_by_element_cm-1": {"Al": 418, "H": 1471, "P": 610, "O": 533}, "debye_temperature_of_the_mean_frequency_K": 1341, "widest_gap_cm-1": 1219, "branch_groups": [{"branches": 36, "range_cm-1": [0, 373], "kinetic_energy_percent": {"O": 68, "P": 19, "Al": 11}}, {"branches": 30, "range_cm-1": [420, 629], "kinetic_energy_percent": {"O": 54, "Al": 26, "P": 17}}, {"branches": 16, "range_cm-1": [981, 1053], "kinetic_energy_percent": {"H": 65, "O": 23, "P": 12}}, {"branches": 2, "range_cm-1": [1072, 1094], "kinetic_energy_percent": {"O": 79, "P": 15}}, {"branches": 12, "range_cm-1": [1118, 1315], "kinetic_energy_percent": {"O": 69, "P": 29}}, {"branches": 6, "range_cm-1": [2534, 2545], "kinetic_energy_percent": {"H": 97}}], "zero_point_energy_meV_per_atom": 130.0, "vibrational_free_energy_meV_per_atom": {"50 K": 130, "100 K": 129, "200 K": 124, "298 K": 114, "600 K": 56, "1000 K": -66}, "vibrational_entropy_J_per_K_mol_atoms": {"50 K": 0.7, "100 K": 2.6, "200 K": 7.5, "298 K": 12.2, "600 K": 23.8, "1000 K": 34.5}, "isochoric_heat_capacity_J_per_K_mol_atoms": {"50 K": 1.5, "100 K": 4.6, "200 K": 9.9, "298 K": 13.5, "600 K": 19.4, "1000 K": 22.3}, "isochoric_specific_heat_at_298_K_J_per_g_K": 0.782, "mean_on_site_force_constant_N_per_m": {"Al": 329, "H": 163, "P": 1025, "O": 394}, "rms_displacement_along_one_axis_at_298_K_Å": {"Al": 0.085, "H": 0.157, "P": 0.079, "O": 0.102}, "rms_displacement_along_one_axis_at_0_K_Å": {"Al": 0.047, "H": 0.128, "P": 0.042, "O": 0.059}, "rms_displacement_by_axis_at_298_K_Å": {"Al": {"c": 0.064, "perpendicular to c": 0.094}, "H": {"c": 0.168, "perpendicular to c": 0.151}, "P": {"c": 0.071, "perpendicular to c": 0.082}, "O": {"c": 0.087, "perpendicular to c": 0.109}}}, "ground_state": {"method": "r²SCAN", "program": "dft", "energy_above_hull_meV_per_atom": 0, "magnetic_order": "none"}, "notes_on_the_results": {"notes": ["The optical frequencies at Γ are without the shift of the longitudinal modes, which takes none above the highest.", "The zone's boundary is listed only where a wave doubles the cell. The softest mode there has 51% of its kinetic energy on O, 27% on P and 20% on Al, and moves the atoms mostly perpendicular to c. H moves furthest."]}, "run_times": {"this_property": ["r²SCAN single point (34 atoms, 48 k-points): 19 s on 4 vCPUs (AMD EPYC).", "r²SCAN single point, 85 runs: from 11 s (34 atoms, 48 k-points) to 41 s (68 atoms, 24 k-points) on 16 vCPUs (AMD EPYC), summing to 39 min.", "r²SCAN DFPT permittivity and Born charges with their ground state (34 atoms, 36 k-points, further k-points of its own for the field's response): 14 s on 16 vCPUs (AMD EPYC).", "phonopy, phonon spectrum and thermal properties from given force constants (34 atoms): 11 s on 4 vCPUs (AMD EPYC).", "phonopy, phonon density of states from given force constants (34 atoms): 4 s on 4 vCPUs (AMD EPYC).", "phonopy, phonon dispersion from given force constants (34 atoms): 2 s on 4 vCPUs (AMD EPYC).", "Together these used 10 vCPU-hours."]}}